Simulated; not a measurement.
{"material": "amorphous SiO₂/largely crystalline HfO₂ with an oxide layer of 75% Ga and 25% Y", "family": "dipole layers between amorphous silica and largely crystalline hafnia", "design": {"dopant": "Ga", "codopant": "Y", "share": 25}, "added_cations_1e14_per_cm2": {"Ga": 5.44, "Y": 1.81}, "method": "Learned potentials made this structure. NEP89 quenched the two films, and PET-MAD relaxed them, and then, with every mass set to 25 u, melted the middle of the stack at 5000 K, held it at 3200 K for 4.5 ps, cooled it to 1400 K in 9 ps and then to 100 K, and relaxed it. r²SCAN at 500 eV (PAW, Γ point, dipole correction) then relaxed it for up to 12 steps, towards 0.12 eV/Å. Atoms tagged 0 stayed where the potentials put them, and those tagged 2 moved as one body. The undoped stacks' and crystalline oxides' values were calculated beforehand in the DFT code, with the same PAW files. A threshold shift is the vacuum step of a blank, which is the same stack with a layer of HfO₂, less this stack's.", "check_against_measurements": "This method missed its check: for six elements, differences between mean shifts were 0.32 V off, where 0.25 was allowed and predicting no change gives 0.44. That supports a large change's direction, and not its size. The other quantities are unchecked. No measured shift was compared for Ga. Measured with Y alone, in other stacks: −0.14 V for 0.1 nm of its oxide, and −0.22 V for 0.7 nm (Zheng et al., IEEE Transactions on Electron Devices, 2022).", "limits": "There is no silicon channel, gate metal or fixed charge, and the layer was put at the interface by hand. The potentials have no explicit long-range electrostatics. PET-MAD's energies favour large dipoles more than r²SCAN's do, so it probably exaggerates differences between layers. The slab's free faces can set its gap. The melt's height is fixed by an assumed volume for each oxide, which the added thickness mostly repeats.", "note": "This is one small glass. Its step scatters from glass to glass by 0.6 to 1.2 V, depending on the layer, so only the mean of many is a prediction. A state's shares are as the DFT code divides it among the atoms, and another division would give other shares.", "zero_of_the_shifts": "The blank only adds HfO₂ to HfO₂, which should shift nothing, yet its vacuum step lies 0.26 ± 0.05 V from that of the stack with no layer, for an unknown cause. So the zero of these shifts is unsure by about that much, and those from the blank were mostly more negative than the measured ones. This layer's mean shift is negative from the blank and positive from the stack with no layer, so the calculation doesn't show which way it moves a threshold.", "threshold_shift_of_all_cells_V": {"mean": -0.03, "standard_error": 0.063, "cells": 128, "mean_from_the_stack_with_no_layer": 0.234}, "r2SCAN": {"vacuum_step_hafnia_less_silica_eV": -1.199, "slab_gap_eV": 4.105, "highest_filled_state_shares": {"O": 0.95, "Si": 0.01, "Hf": 0.03, "Ga": 0.01, "Y": 0.0}, "lowest_empty_state_shares": {"O": 0.47, "Si": 0.0, "Hf": 0.49, "Ga": 0.03, "Y": 0.0}, "threshold_shift_V": -0.476, "largest_force_left_eV_per_angstrom": 0.037, "dopants": {"Ga": {"effective_coordination_number": 4.01, "oxygen_bond_angstrom": 1.865, "share_of_its_oxygens_on_Si": 0.23, "share_of_its_oxygens_on_Hf": 0.68}, "Y": {"effective_coordination_number": 4.45, "oxygen_bond_angstrom": 2.204, "share_of_its_oxygens_on_Si": 0.33, "share_of_its_oxygens_on_Hf": 0.56}}, "Si_O_Si_bridges": 43, "oxygens_on_one_Si": 10, "O_O_bonds": 0}, "structure_from_the_learned_potentials": {"cell_angstrom": [10.5, 10.5, 29.0], "elements": "O O O Si O O O Si Si Si O O O O Si O O O O O O O O O O Si Si O O O Si Si O Si O O Si O O O Si Si Si O Si O O Si O O O O O O O O Si O Si O O Si Si O Si O Si Si O Si O O O Hf O O Hf O O Hf O O O Hf O O Hf Hf Hf O O Hf Hf O O O Hf Hf O O O O O O O Hf O Hf Hf Hf O O O O O O O Hf O O Hf O O Hf O Hf O O O Hf Hf O Hf O O O O O O O O Hf Hf O O O O O Ga O Ga O O Ga Ga Ga Y O O Ga O Y O O", "tags": "10011101101011011000001010011010111000100000101001110010001011000011011122122111111212222111221121222212211112121222111122112111111121211222212111111111111111111111", "positions_angstrom": [[7.0, 9.014, 12.587], [8.244, 7.063, 5.295], [1.873, 1.411, 7.114], [4.42, 4.731, 12.081], [10.083, 1.511, 13.53], [2.262, 6.1, 10.249], [1.326, 9.439, 7.383], [7.224, 5.338, 11.239], [9.655, 2.616, 9.693], [7.905, 9.722, 8.591], [5.925, 2.88, 9.867], [9.821, 8.393, 6.573], [8.222, 6.246, 12.056], [4.927, 3.68, 13.186], [4.308, 3.884, 6.504], [3.599, 9.717, 12.563], [5.665, 5.619, 11.544], [9.495, 9.501, 8.92], [7.973, 9.884, 5.38], [5.726, 4.216, 5.78], [7.394, 2.097, 5.648], [3.8, 10.243, 7.609], [1.207, 0.061, 11.909], [7.485, 3.846, 7.697], [7.385, 5.654, 9.627], [7.238, 3.66, 6.084], [0.405, 1.994, 6.864], [0.022, 2.199, 11.062], [7.052, 7.942, 17.832], [1.698, 5.361, 7.85], [3.739, 9.895, 14.204], [2.68, 9.256, 8.231], [3.773, 3.906, 10.792], [2.348, 9.475, 11.524], [8.264, 1.885, 9.969], [7.784, 0.582, 7.71], [1.443, 4.853, 6.32], [3.001, 4.612, 5.809], [3.989, 6.219, 16.131], [8.394, 4.509, 5.305], [8.338, 4.94, 8.555], [3.43, 1.327, 7.504], [1.965, 6.646, 8.789], [0.536, 7.417, 8.846], [7.452, 10.129, 11.562], [4.382, 4.26, 8.107], [9.472, 4.212, 9.531], [0.031, 8.687, 7.976], [7.431, 8.528, 7.552], [2.576, 9.56, 9.888], [6.734, 1.107, 11.831], [2.841, 0.672, 14.624], [0.649, 3.451, 6.227], [0.347, 5.81, 5.516], [7.128, 9.726, 9.998], [4.195, 2.248, 6.416], [9.213, 5.822, 5.832], [9.158, 5.789, 7.458], [3.491, 7.76, 16.317], [9.852, 1.128, 5.984], [0.599, 5.708, 12.35], [10.302, 0.809, 12.077], [8.248, 0.815, 6.156], [3.086, 7.684, 8.171], [8.273, 8.459, 6.137], [10.147, 2.132, 8.259], [1.973, 6.422, 11.808], [4.439, 3.301, 9.444], [3.798, 1.894, 8.976], [7.042, 2.397, 10.896], [1.783, 8.011, 11.937], [3.132, 8.516, 14.948], [9.172, 1.086, 21.429], [5.248, 9.922, 22.13], [7.264, 6.892, 20.744], [3.974, 2.78, 23.327], [5.448, 6.243, 21.817], [9.238, 7.529, 14.41], [9.94, 5.811, 19.57], [0.97, 6.324, 18.309], [4.896, 9.629, 19.9], [8.277, 5.445, 17.474], [4.534, 8.466, 17.359], [2.868, 7.805, 23.074], [6.947, 2.449, 15.742], [1.08, 4.456, 21.634], [5.342, 2.71, 21.787], [7.802, 1.043, 22.965], [0.41, 6.452, 21.617], [7.537, 3.75, 11.658], [4.708, 6.246, 19.622], [6.214, 2.367, 17.67], [2.628, 4.459, 22.937], [3.429, 9.76, 23.522], [8.919, 3.922, 21.181], [9.598, 7.92, 21.034], [0.009, 2.654, 21.894], [3.704, 0.753, 19.239], [6.047, 8.191, 22.619], [6.896, 6.03, 23.314], [3.834, 4.363, 21.291], [6.362, 4.428, 21.41], [5.693, 4.403, 17.913], [8.762, 9.564, 22.927], [1.173, 8.4, 22.164], [6.342, 6.156, 16.739], [7.717, 2.42, 19.11], [6.284, 9.548, 16.543], [8.965, 4.006, 19.144], [8.023, 7.664, 22.489], [2.142, 4.066, 14.16], [9.17, 2.713, 23.447], [2.291, 9.598, 19.526], [1.497, 2.789, 23.499], [1.598, 6.214, 23.378], [1.152, 0.797, 21.959], [10.176, 8.001, 18.136], [8.402, 7.666, 19.233], [8.152, 9.515, 19.99], [5.062, 2.473, 19.569], [10.259, 9.893, 21.366], [3.901, 7.833, 21.416], [0.006, 2.877, 19.677], [4.044, 4.322, 19.241], [6.185, 0.1, 23.705], [2.606, 4.557, 15.932], [6.638, 5.107, 15.182], [10.369, 0.184, 19.354], [7.477, 0.519, 17.562], [3.685, 8.04, 19.415], [0.893, 2.084, 18.034], [9.705, 3.217, 17.226], [7.934, 4.356, 22.812], [9.512, 4.538, 14.342], [6.465, 0.981, 21.4], [1.885, 6.888, 19.989], [7.881, 9.898, 15.267], [6.695, 2.795, 23.295], [9.326, 6.089, 22.825], [3.851, 0.983, 21.451], [4.053, 6.071, 23.336], [0.92, 9.591, 17.953], [2.727, 1.179, 23.098], [2.181, 7.836, 17.37], [3.278, 5.805, 12.548], [2.528, 4.951, 18.12], [4.848, 0.879, 17.424], [9.077, 10.365, 11.696], [7.665, 8.391, 14.163], [4.312, 3.167, 15.987], [5.762, 3.57, 14.788], [2.574, 2.465, 19.206], [2.404, 0.514, 17.546], [9.501, 4.804, 16.159], [9.496, 6.175, 13.312], [8.374, 0.641, 19.247], [8.864, 1.213, 15.581], [6.399, 7.758, 15.422], [1.84, 2.776, 16.46], [3.313, 1.525, 16.134], [10.472, 0.518, 16.874], [0.515, 3.552, 13.084], [5.166, 10.108, 14.927], [0.723, 5.507, 16.412]]}, "structure_after_r2SCAN": {"cell_angstrom": [10.5, 10.5, 29.0], "elements": "O O O Si O O O Si Si Si O O O O Si O O O O O O O O O O Si Si O O O Si Si O Si O O Si O O O Si Si Si O Si O O Si O O O O O O O O Si O Si O O Si Si O Si O Si Si O Si O O O Hf O O Hf O O Hf O O O Hf O O Hf Hf Hf O O Hf Hf O O O Hf Hf O O O O O O O Hf O Hf Hf Hf O O O O O O O Hf O O Hf O O Hf O Hf O O O Hf Hf O Hf O O O O O O O O Hf Hf O O O O O Ga O Ga O O Ga Ga Ga Y O O Ga O Y O O", "tags": "10011101101011011000001010011010111000100000101001110010001011000011011122122111111212222111221121222212211112121222111122112111111121211222212111111111111111111111", "positions_angstrom": [[6.954, 9.103, 12.5], [8.244, 7.063, 5.295], [1.873, 1.411, 7.114], [4.353, 4.854, 11.971], [10.027, 1.679, 13.422], [2.264, 6.163, 10.258], [1.326, 9.439, 7.383], [7.175, 5.451, 11.171], [9.626, 2.658, 9.654], [7.905, 9.722, 8.591], [5.863, 2.982, 9.932], [9.821, 8.393, 6.573], [8.166, 6.425, 11.918], [4.886, 3.779, 13.031], [4.308, 3.884, 6.504], [3.637, 10.0, 12.359], [5.606, 5.711, 11.407], [9.495, 9.501, 8.92], [7.973, 9.884, 5.38], [5.726, 4.216, 5.78], [7.394, 2.097, 5.648], [3.8, 10.243, 7.609], [1.163, 0.148, 11.872], [7.485, 3.846, 7.697], [7.362, 5.695, 9.56], [7.238, 3.66, 6.084], [0.405, 1.994, 6.864], [0.014, 2.253, 10.986], [6.962, 8.275, 17.594], [1.698, 5.361, 7.85], [3.725, 10.244, 13.987], [2.68, 9.256, 8.231], [3.658, 3.993, 10.732], [2.341, 9.625, 11.454], [8.206, 2.002, 9.944], [7.784, 0.582, 7.71], [1.443, 4.853, 6.32], [3.001, 4.612, 5.809], [3.866, 6.538, 15.847], [8.394, 4.509, 5.305], [8.338, 4.94, 8.555], [3.43, 1.327, 7.504], [1.965, 6.646, 8.789], [0.536, 7.417, 8.846], [7.421, 10.237, 11.515], [4.382, 4.26, 8.107], [9.489, 4.258, 9.523], [0.031, 8.687, 7.976], [7.431, 8.528, 7.552], [2.523, 9.645, 9.834], [6.738, 1.217, 11.838], [2.809, 1.028, 14.339], [0.649, 3.451, 6.227], [0.347, 5.81, 5.516], [7.093, 9.816, 9.965], [4.195, 2.248, 6.416], [9.213, 5.822, 5.832], [9.158, 5.789, 7.458], [3.408, 8.085, 16.044], [9.852, 1.128, 5.984], [0.564, 5.922, 12.278], [10.272, 0.904, 12.021], [8.248, 0.815, 6.156], [3.086, 7.684, 8.171], [8.273, 8.459, 6.137], [10.147, 2.132, 8.259], [1.976, 6.582, 11.79], [4.383, 3.325, 9.447], [3.798, 1.894, 8.976], [7.017, 2.517, 10.914], [1.831, 8.166, 11.922], [3.069, 8.884, 14.702], [9.104, 1.448, 21.124], [5.18, 10.285, 21.825], [7.2, 7.238, 20.444], [3.907, 3.142, 23.022], [5.38, 6.605, 21.512], [9.118, 7.597, 14.39], [9.861, 6.176, 19.28], [0.881, 6.673, 18.002], [4.807, 9.984, 19.599], [8.19, 5.791, 17.23], [4.441, 8.78, 17.103], [2.8, 8.168, 22.769], [6.867, 2.752, 15.538], [1.012, 4.818, 21.329], [5.274, 3.072, 21.482], [7.734, 1.405, 22.66], [0.342, 6.814, 21.312], [7.532, 3.883, 11.646], [4.621, 6.595, 19.294], [6.121, 2.684, 17.452], [2.56, 4.821, 22.632], [3.361, 10.123, 23.217], [8.848, 4.286, 20.887], [9.537, 8.282, 20.739], [-0.058, 3.016, 21.589], [3.611, 1.089, 18.956], [5.979, 8.554, 22.314], [6.828, 6.393, 23.01], [3.766, 4.725, 20.987], [6.294, 4.791, 21.105], [5.615, 4.733, 17.662], [8.694, 9.926, 22.623], [1.106, 8.763, 21.859], [6.236, 6.469, 16.532], [7.638, 2.785, 18.87], [6.193, 9.879, 16.353], [8.877, 4.371, 18.867], [7.955, 8.027, 22.184], [2.087, 4.246, 13.899], [9.103, 3.075, 23.142], [2.19, 9.934, 19.226], [1.429, 3.151, 23.194], [1.53, 6.577, 23.073], [1.084, 1.159, 21.654], [10.101, 8.358, 17.848], [8.351, 8.016, 18.95], [8.126, 9.87, 19.718], [4.97, 2.814, 19.287], [10.191, 10.255, 21.061], [3.834, 8.195, 21.111], [-0.064, 3.264, 19.397], [3.94, 4.663, 18.941], [6.118, 0.462, 23.4], [2.493, 4.878, 15.652], [6.541, 5.429, 14.962], [10.319, 0.581, 19.047], [7.391, 0.864, 17.347], [3.591, 8.377, 19.12], [0.782, 2.424, 17.774], [9.608, 3.556, 16.979], [7.866, 4.719, 22.508], [9.419, 4.688, 14.131], [6.397, 1.344, 21.096], [1.805, 7.223, 19.679], [7.835, 10.127, 15.107], [6.628, 3.158, 22.99], [9.258, 6.451, 22.52], [3.784, 1.346, 21.146], [3.985, 6.433, 23.031], [0.84, 9.937, 17.638], [2.659, 1.542, 22.793], [2.086, 8.169, 17.07], [3.302, 5.989, 12.507], [2.426, 5.291, 17.822], [4.782, 1.184, 17.174], [9.049, 10.457, 11.645], [7.607, 8.564, 14.092], [4.214, 3.502, 15.812], [5.695, 3.865, 14.627], [2.494, 2.813, 18.907], [2.329, 0.859, 17.259], [9.385, 5.134, 15.906], [9.432, 6.354, 13.169], [8.299, 1.018, 19.022], [8.748, 1.507, 15.361], [6.226, 8.057, 15.23], [1.721, 3.112, 16.19], [3.208, 1.878, 15.87], [10.401, 0.853, 16.573], [0.434, 3.71, 12.897], [5.135, 10.467, 14.717], [0.624, 5.826, 16.106]]}, "run_times": ["melt and quench of 2 cells with the learned potential PET-MAD, 64 runs (164 atoms): 2,656 to 9,174 s each on 4 vCPUs (AMD EPYC, Intel Xeon).", "r²SCAN relaxation, 128 runs (164 atoms): 116 to 869 s each on 16 vCPUs (AMD EPYC, Intel Xeon).", "HSE06 single point, 4 runs (164 atoms): 796 to 1,583 s each on 16 vCPUs (Intel Xeon)."]}